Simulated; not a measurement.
{"formula": "MgZr2Ag", "space_group": "P4mm", "property": "surface energy and work function", "of": {"face": "(1 0 0)", "termination": "half a plane of ZrAg, with MgZr at 1.60 Å beneath it as cut"}, "method": {"name": "r²SCAN on a slab", "program": "dft", "known_error": "In our r²SCAN tests, work functions were 0.2 eV too low on average and up to 0.7 (37 faces of 16 crystals), and five elements' mean surface energies within 21% of measurement; compounds' are untested."}, "notes": ["The surface stress is rough: in our test on one face of a metal, it went from 0.8 to 1.9 N/m with the mesh and the thickness.", "The cut leaves half of one plane on each side, and a face that ends in a whole plane can have very different values.", "The cut breaks 15.0 Zr–Zr (3.13 to 3.20 Å), 7.5 Mg–Ag (2.83 Å), 7.5 Mg–Zr (3.30 Å), 7.5 Zr–Ag (3.04 Å), 3.8 Ag–Ag (3.20 Å) and 3.8 Mg–Mg (3.20 Å) bonds per nm², for the two new faces together.", "The slab is bare and stoichiometric. A learned potential (PET-OMat) chose its cut and starting positions, from which r²SCAN relaxed it. A reconstruction may have been missed, and no other thickness was tried."], "structure": {"cell": {"a": 3.196, "c": 8.319}, "sites": [["Mg", "1a", 0, 0, 0], ["Zr", "1a", 0, 0, 0.4507], ["Zr", "1b", 0.5, 0.5, 0.7106], ["Ag", "1b", 0.5, 0.5, 0.2055]], "relaxed_in": "r²SCAN", "starting_structure": "a calculated one from the Alexandria database", "slab": {"atoms": 40, "thickness_A": 16.0, "surface_cell": {"a": 3.2, "b": 16.64, "gamma": 90.0}}}, "values": {"surface_energy_J_per_m2": 1.6, "work_function_eV": 3.49, "tensile_surface_stress_averaged_over_directions_N_per_m": 2.3, "outer_atoms_move_out_from_slab_middle_A": {"Zr": -0.21, "Ag": -0.07}}, "ground_state": {"method": "r²SCAN", "program": "dft", "energy_above_hull_meV_per_atom": 8, "magnetic_order": "none"}, "notes_on_the_results": {"notes": ["Another cut of this face gives 1.59 J/m², as the mean of its two sides."]}, "run_times": {"this_property": ["The learned potential PET-OMat, first guess at the structure, which DFT may not use (4 atoms): 10 s on 4 vCPUs (Intel Xeon).", "The learned potential PET-OMat, screening and relaxations of candidate slabs, 3 runs (at most 112 atoms): from 41 s (1 face) to 1.8 min (14 faces) on 16 vCPUs, summing to 3.3 min.", "r²SCAN relaxation in a fixed cell (8 atoms, 144 k-points, cell with vacuum, 4 steps): 47 s on 4 vCPUs (Intel Xeon Platinum 8175M).", "r²SCAN relaxation in a fixed cell, 4 runs (cell with vacuum): from 36 s (20 atoms, 60 k-points, 6 steps) to 1.8 min (40 atoms, 36 k-points, 6 steps) on 16 vCPUs (AMD EPYC), summing to 4.3 min.", "r²SCAN single point, 5 runs: from 21 s (8 atoms, 289 k-points, cell with vacuum) to 50 s (8 atoms, 1,428 k-points) on 4 vCPUs, summing to 2.8 min.", "r²SCAN single point, 5 runs: from 23 s (8 atoms, 1,496 k-points) to 1.8 min (40 atoms, 68 k-points, cell with vacuum) on 16 vCPUs, summing to 5.2 min.", "Together these used 3.7 vCPU-hours.", "These runs were for 5 cuts of its faces together."]}}